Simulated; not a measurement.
{"formula": "CaVRh2", "space_group": "P4/mmm", "property": "magnetic ordering temperature, exchange couplings and magnons", "method": {"name": "r²SCAN linear response, with a classical Monte Carlo", "program": "The DFT code and UppASD 6.0.2"}, "notes": ["The spins are turned slightly, with all the electrons free to relax, and the energy is mapped on E = −Σ J e·e over pairs of unit vectors, so a positive J favours parallel spins.", "The Curie–Weiss temperature is much rougher than an ordering temperature, and can have the wrong sign where couplings compete.", "A coupling's neighbours are the number of such pairs that an atom of its first site has, on average.", "The remaining notes are on the crystal's structure and ground state.", "r²SCAN can give a metal moments that are too large, or that the real one lacks, and can choose the wrong order."], "caution": "Some of these results are doubtful; see the notes after them.", "structure": {"cell": {"a": 3.026, "c": 7.236}, "sites": [["Ca", "1a", 0, 0, 0], ["V", "1b", 0, 0, 0.5], ["Rh", "2h", 0.5, 0.5, 0.3047]], "relaxed_in": "r²SCAN", "starting_structure": "a calculated one from the Alexandria database"}, "values": {"curie_temperature_K": 134, "mean_field_temperature_K": 148, "curie_weiss_temperature_K": 148, "model_keeps_the_order": true, "magnon_bandwidth_meV": 144, "spin_wave_stiffness_meV_Å2": 785, "exchange_stiffness_pJ_per_m": 3.7, "mean_spins_with_what_they_induce_μB": {"V": 0.78}, "chief_couplings": [{"pair": "V–V", "distance_Å": 3.03, "neighbours": 4, "J_meV": -1.49}, {"pair": "V–V", "distance_Å": 4.28, "neighbours": 4, "J_meV": 2.55}, {"pair": "V–V", "distance_Å": 6.05, "neighbours": 4, "J_meV": 1.92}, {"pair": "V–V", "distance_Å": 6.77, "neighbours": 8, "J_meV": 0.98}, {"pair": "V–V", "distance_Å": 7.24, "neighbours": 2, "J_meV": 1.96}, {"pair": "V–V", "distance_Å": 7.84, "neighbours": 8, "J_meV": 0.77}, {"pair": "V–V", "distance_Å": 8.56, "neighbours": 4, "J_meV": 0.86}]}, "ground_state": {"method": "r²SCAN", "program": "dft", "energy_above_hull_meV_per_atom": 48, "magnetic_order": "ferromagnetic"}, "notes_on_the_results": {"notes": ["In this calculation it is a metal.", "All of one atom's couplings add up to: V +38.2 meV. The model fades them out between 12 and 24 Å, and each sum is of the faded ones, though the chief couplings are given whole.", "In the model this order is stable against every small turn, so no spiral, canting or other order lies lower.", "Moments this small change their size as they turn, which the model leaves out, so the temperatures may be wrong by a factor of two or more.", "The magnons are from linear spin-wave theory without anisotropy. Their stiffness is the geometric mean of three principal values that run from 670 to 1100 meV Å². The higher magnons would be broadened by the electrons' spin flips. The model holds these small moments at a fixed size, so its magnons may be far off.", "The response is on a k-mesh of 1,792 points, with a smearing of 0.1 eV.", "A metal's distant couplings converge slowly. In our test on 142 metals of up to 16 atoms, by the force theorem, a k-mesh 1.5 times as fine, with the couplings faded out by 36 Å, changed the mean-field temperature by a median 1%. It changed those stiffnesses and magnon speeds that we would give as values by a median 3%, and one in ten by over 14%, and it reversed the order's stability against small turns in 9 of the metals."]}, "run_times": {"this_property": ["r²SCAN single point (4 atoms, 256 k-points, spin-polarised, light settings): 6 s on 4 vCPUs (Intel Xeon).", "r²SCAN single point with exchange couplings (4 atoms, 1,792 k-points, spin-polarised): 4.6 min on 4 vCPUs (Intel Xeon).", "UppASD, classical Heisenberg Monte Carlo temperature scan with the model's ground state and spin waves (1 spin and 439 couplings per cell, supercells of some thousands of spins): 5.4 min on 2 vCPUs (AMD EPYC).", "Together these used 30 vCPU-minutes."]}}